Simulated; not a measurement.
{"formula": "KFe3(HPO4)2(H2PO4)F2", "space_group": "C2/c", "property": "a calculation that gave no result", "of": {"calculation": "magnetocrystalline anisotropy", "settings": {"functional": "r2SCAN", "self-consistent": false}}, "method": {"name": "magnetocrystalline anisotropy, for the crystal as relaxed in r²SCAN+U (U = 2.5 eV on Fe)", "program": "dft"}, "notes": ["The remaining notes are on the crystal's structure and ground state.", "In our tests on oxides, the gap in r²SCAN with a U missed measured ones by 0.5 eV on average, and was about as often too wide as too narrow.", "r²SCAN+U can choose the wrong magnetic order, or give one to a crystal that really has none."], "structure": {"cell": {"a": 20.056, "b": 7.626, "c": 7.55, "beta": 103.58}, "sites": [["K", "4e", 0, 0.1375, 0.25], ["Fe", "4c", 0.25, 0.25, 0], ["Fe", "8f", 0.1577, 0.4748, 0.3071], ["H", "8f", 0.0784, 0.268, 0.97], ["H", "8f", 0.1365, 0.0782, 0.2284], ["P", "4e", 0, 0.6296, 0.25], ["P", "8f", 0.1757, 0.1326, 0.5808], ["O", "8f", 0.0306, 0.2381, 0.9104], ["O", "8f", 0.0577, 0.4771, 0.7091], ["O", "8f", 0.1199, 0.0031, 0.6238], ["O", "8f", 0.141, 0.2182, 0.4004], ["O", "8f", 0.1952, 0.2647, 0.7363], ["O", "8f", 0.2385, 0.025, 0.5639], ["F", "8f", 0.1576, 0.3607, 0.0513]], "relaxed_in": "r²SCAN+U (U = 2.5 eV on Fe)", "starting_structure": "a measured one from the Crystallography Open Database"}, "ground_state": {"method": "r²SCAN+U", "program": "dft", "energy_above_hull_meV_per_atom": 0, "magnetic_order": "antiferromagnetic"}, "notes_on_the_results": {"notes": ["The anisotropy is not settled, since the spins' response to spin–orbit coupling comes out unstable. An unstable response may be the method's fault, or the calculated collinear order may be no minimum."]}, "run_times": {"this_calculation": ["r²SCAN single point with force-theorem magnetic anisotropy, stopped by an error, 3 runs (50 atoms, 15 k-points, spin-polarised): 2.0 to 4.0 min each on 16 vCPUs (AMD EPYC), summing to 8.0 min."]}}